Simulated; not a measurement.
{"formula": "Y3Ru2Au", "space_group": "P4/mmm", "property": "electric field gradients and quadrupole couplings", "method": {"name": "r²SCAN", "program": "dft", "known_error": "These runs use's own PAW data, which differ from the ground state's."}, "notes": ["The gradients are for atoms at rest. Vzz is the tensor's principal value of largest size. A coupling is the size of eQVzz/h, for the isotope's tabulated quadrupole moment Q (Stone, IAEA, INDC(NDS)-0833, 2021). A site's number counts its element's sites in the structure's order.", "Spin–orbit coupling is left out, which can move the gradients at and beside Au. In our tests it moved some heavy elements' by next to nothing, and Bi's in Bi₂Se₃ by over half."], "caution": "Some of these results are doubtful; see the notes after them.", "values": {"sites": {"Y1": {"Vzz_1e21_V_per_m2": -0.81, "asymmetry": 0.0}, "Y2": {"Vzz_1e21_V_per_m2": 1.64, "asymmetry": 0.0}, "Ru": {"Vzz_1e21_V_per_m2": 3.2, "asymmetry": 0.0, "isotope": "101Ru", "quadrupole_coupling_size_MHz": 35.6, "highest_NQR_line_MHz": 10.7}, "Au": {"Vzz_1e21_V_per_m2": -15.2, "asymmetry": 0.0, "Vzz_axis": "along c", "isotope": "197Au", "quadrupole_coupling_size_MHz": 201, "highest_NQR_line_MHz": 101}}}, "structure": {"cell": {"a": 3.435, "c": 10.524}, "sites": [["Y", "1a", 0, 0, 0], ["Y", "2g", 0, 0, 0.3171], ["Ru", "2h", 0.5, 0.5, 0.1649], ["Au", "1d", 0.5, 0.5, 0.5]], "relaxed_in": "r²SCAN", "starting_structure": "a calculated one from the Alexandria database"}, "ground_state": {"method": "r²SCAN", "program": "dft", "energy_above_hull_meV_per_atom": 0, "magnetic_order": "none"}, "notes_on_the_results": {"notes": ["By Löwdin's projections in the DFT code, Au's d orbitals hold 9.62 electrons, and dxy + dx²−y² − (dxz + dyz)/2 − dz² is +0.02, with z along the axis of Vzz. These counts move charge from anions to cations, so they compare only between sites with like neighbours, and to about 0.03 electron. A positive imbalance makes Vzz more positive, but uneven p orbitals, which aren't counted, often outweigh it.", "The gradient at Au is less sure than the known error says. Those of linear gold(I) were 11 to 38% too small, and those of square-planar gold(III) up to 1.9 mm/s off, most of all where the measured one is near zero.", "At Y1, Y2 and Ru, a coarser mesh of k-points may change the gradient by up to a quarter, or by 0.04 × 10²¹ V/m² where it is small."]}, "run_times": {"this_property": ["r²SCAN single point with electric field gradients (6 atoms, 3,240 k-points): 19 s on 4 vCPUs (AMD EPYC).", "r²SCAN single point with electric field gradients on a coarser k-mesh as a check (6 atoms, 1,452 k-points): 28 s on 4 vCPUs (Intel Xeon).", "r²SCAN single point (6 atoms, 726 k-points): 18 s on 4 vCPUs (AMD EPYC).", "Together these used 4.3 vCPU-minutes."]}}